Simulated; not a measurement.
{"formula": "Ag2Zr(SeO3)2F2", "space_group": "Cmce", "property": "point defect", "of": {"defect": "interstitial O"}, "method": {"name": "r²SCAN supercell at one k-point, searched from several starting structures in PBEsol, corrected for its size, and set against HSE06's band edges", "program": "VASP 6.6.1, with our DFT code for the band edges and the permittivity, and pydefect 0.10.1 for the correction"}, "notes": ["Charges from 0 to −2 were calculated, in a supercell of 104 atoms whose images lie 9.7 Å apart. There, at one mean-value k-point, away from Γ, VASP relaxed twelve defect structures with PBEsol, and then, with r²SCAN, the best at each charge that the defect held. A relaxation stops, often at its first step in the second functional, once it is predicted to gain under 4 meV more in the first or 8 meV in the second, and that gain is counted. One that runs out of steps may have up to 50 meV left. The size correction (after Kumagai and Oba) uses a static permittivity of 8.8 to 10.7 by axis.", "Only its likeliest places were calculated, so a lower one may have been missed. Only the nearest neighbours are listed, so longer bonds may be left out. HSE06 often makes so wide a gap too narrow, by a few tenths of an eV or, in the widest, by over 2 eV, so levels may lie further from one edge or both than is given, and one just inside the true gap may be missed. The edges' error also passes into the formation energies of charged states, and of those with a shallow or localised carrier.", "The remaining notes are on the crystal's structure and ground state.", "r²SCAN puts Cu's and Ag's filled d levels too high, so such a compound's gap is typically 0.8 to 1.5 eV too narrow, and can close."], "structure": {"cell": {"a": 7.404, "b": 31.432, "c": 6.29}, "sites": [["Ag", "8d", 0.2204, 0, 0], ["Ag", "8e", 0.25, 0.2328, 0.25], ["Zr", "8e", 0.25, 0.1193, 0.25], ["Se", "8f", 0, 0.0756, 0.6623], ["Se", "8f", 0, 0.182, 0.8721], ["O", "8f", 0, 0.0243, 0.7364], ["O", "8f", 0, 0.2353, 0.9161], ["O", "16g", 0.183, 0.0741, 0.491], ["O", "16g", 0.1823, 0.1685, 0.0259], ["F", "8f", 0, 0.0933, 0.1215], ["F", "8f", 0, 0.1453, 0.3869]], "relaxed_in": "r²SCAN", "starting_structure": "a measured one from the Crystallography Open Database"}, "values": {"host_band_gap_eV": 3.75, "stable_charges": [0, -2], "further_charges_may_be_stable": true, "transition_levels": [{"charges": "0/-2", "above_valence_band_eV": 2.28, "below_conduction_band_eV": 1.47}], "formation_energy_with_fermi_level_at_valence_band_top_eV": {"0": 1.6, "-1": 4.42, "-2": 6.16}, "formation_energy_with_fermi_level_in_mid_gap_eV": 1.6, "growth_for_these_energies": {"chemical_potentials_from_elements_at_0_K_eV": {"O": -1.06}, "in_equilibrium_with": ["solid ZrF₄ from the Materials Project", "solid Zr(SeO₃)₂ (structure by analogy)", "solid Ag₂Se from the Materials Project"]}}, "ground_state": {"method": "r²SCAN", "program": "our DFT code", "energy_above_hull_meV_per_atom": 0, "magnetic_order": "none"}, "notes_on_the_results": {"notes": ["Aligned by the mean electrostatic potential, HSE06's valence-band top lies 0.83 eV below r²SCAN's, and its conduction-band bottom 0.44 eV above r²SCAN's, whose gap is 2.48 eV with the supercell's settings. Unless it is said below, a deep level stays put while those edges move, so its depth changes by that edge's shift.", "The level (0/−2) takes more than one electron at once (negative U), and there the charge −1 lies 0.54 eV higher.", "At a charge of −2, it has 1 Se at 1.87 Å and 1 Zr at 2.08 Å, and one O atom has moved 1.0 Å away from it. At a charge of 0, it has 1 Se at 1.61 Å.", "By these energies the crystal can't form from F₂ and O₂ at 1000 K and 1 bar (−1.09 eV for F and −1.10 eV for O), so the growth that needs the least of those gases is taken, whether or not it is the best. From its element at 0 K, whatever else that would form, it costs 1.06 eV less.", "No run was made at a positive charge, since the search stops where PBEsol shows no level of the defect's own for more holes, so such a state isn't ruled out.", "With the Fermi level less than 0.67 eV below the conduction-band bottom its energy is below zero, so it would form until it had pushed the Fermi level back."], "on_the_method": {"known_error": "This sort of defect wasn't checked systematically, but donors' levels deeper than 0.1 eV were 0.4 eV from measured ones on average, and anion vacancies' 0.6 eV; formation energies were 0.5 eV off for Schottky and Frenkel pairs, nearly all in halides, and a like calculation of neutral oxygen vacancies was 0.8 eV off."}}, "run_times": {"this_property": ["Our DFT code, r²SCAN single point (52 atoms, 12 k-points): 22 s on 4 vCPUs (AMD EPYC).", "Our DFT code, HSE06 single point (52 atoms, 12 k-points): 2.9 min on 32 vCPUs (AMD EPYC).", "Our DFT code, r²SCAN single point with band energies (52 atoms, 32 k-points, bands at 4 k-points): 14 s on 16 vCPUs (AMD EPYC).", "Our DFT code, r²SCAN DFPT Γ-point phonons, permittivity and Born charges with their ground state (52 atoms, 32 k-points, further k-points of its own for the field's response): 7.3 min on 16 vCPUs (AMD EPYC).", "pydefect, finite-size charge corrections, 15 runs: 2 to 6 s each on 4 vCPUs (AMD EPYC), summing to 51 s.", "Its runs, timed or not, include those on the perfect crystal, and any on an element, but not those behind its hull of competing phases."]}}